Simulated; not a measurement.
{"formula": "ZrTiCr4", "space_group": "F-43m", "property": "orbital make-up of the electronic states", "method": {"name": "r²SCAN, with Löwdin's projections of the states", "program": "our DFT code", "known_error": "In our tests on 61 crystals, our DFT code and VASP agreed within 0.05 eV on a centre and 1 point on a share nine times in ten, but another choice of orbitals often changes a share by 10 to 60% of itself, and typically moves a centre by 0.1 eV, or by 0.3 for an early metal's d and 0.7 for a metal's p."}, "notes": ["Our DFT code projects the states on free atoms' orbitals, made orthogonal by Löwdin's method, and our own script averages over energy, so counts and shares are approximate.", "A shell's centre is the mean energy of the middle 80% of its filled states, over all its element's atoms, and its marks are the means around their 10% and 90% points. Its count includes its share of the bonds, so a formally empty shell has one too.", "Energies are from the Fermi level, and states are counted down to −17 eV. A shell may have gaps between its marks, so its centre is a mean and needn't be a level. Weight in a distant band can pull a mark far out, and the centre too.", "Densities of states are of both spins, and are converged to about 5%, except beside narrow peaks and in dips. Those at the Fermi level are averaged over about 0.1 eV, so beside a steep edge they take in its tail.", "The rest of the states lies in shells that aren't named, such as most elements' outer s, or in no orbital, as between the atoms. Most metals' empty p shells aren't projected on, so their neighbours' counts and shares take in part of that weight.", "The remaining notes are on the crystal's structure and ground state.", "r²SCAN puts the magnetic metals Cr, Fe and Co too low in energy beside many of their compounds, so one that has been made can seem unstable, most of all where that element is among its competing phases.", "r²SCAN can give a metal moments that are too large, or that the real one lacks, and can choose the wrong order."], "caution": "The crystal's structure or ground state is in some doubt; see the notes after the results.", "structure": {"cell": {"a": 7.118}, "sites": [["Zr", "4a", 0, 0, 0], ["Ti", "4c", 0.25, 0.25, 0.25], ["Cr", "16e", 0.6248, 0.6248, 0.6248]], "relaxed_in": "r²SCAN", "starting_structure": "a calculated one from the Alexandria database"}, "values": {"filled_shells": {"Zr 4d": {"electrons_per_atom": 3.2, "centre_eV": -1.64, "lower_mark_eV": -3.5, "upper_mark_eV": -0.4}, "Ti 3d": {"electrons_per_atom": 2.8, "centre_eV": -1.2, "lower_mark_eV": -3.1, "upper_mark_eV": -0.2}, "Cr 3d": {"electrons_per_atom": 5.1, "centre_eV": -1.79, "lower_mark_eV": -3.2, "upper_mark_eV": -0.5}}, "states_at_the_fermi_level_per_eV_per_atom": 0.44, "mean_states_per_eV_per_atom_in_ranges_from_the_fermi_level": {"−1.5 to 0 eV": 1.41, "−0.3 to 0 eV": 0.99, "0 to 0.3 eV": 0.42, "0 to 1.5 eV": 1.03}, "shares_at_the_fermi_level_percent": {"Cr 3d": 53, "Ti 3d": 21, "Zr 4d": 13, "the rest": 14}, "states_at_the_fermi_level_per_eV_per_atom_of_its_element": {"Zr 4d": 0.34, "Ti 3d": 0.55, "Cr 3d": 0.35}}, "ground_state": {"method": "r²SCAN", "program": "our DFT code", "energy_above_hull_meV_per_atom": 142, "magnetic_order": "antiferromagnetic"}, "notes_on_the_results": {"notes": ["Within 1.5 eV of the Fermi level the density of states, per eV and atom and averaged over about 0.1 eV, is highest (1.97) at the lower end of that range. Within 1.5 eV of the Fermi level it is lowest (0.34) at +0.10 eV.", "The remaining notes are on the crystal's structure and ground state.", "In its magnetic order, a distortion strains the crystal by up to 2.7% and shifts atoms by up to 0.02 Å, which is averaged out in the structure that is given."]}, "run_times": {"this_property": ["Our DFT code, r²SCAN single point with density of states (12 atoms, 245 k-points, 1,521-point k-mesh for the density of states, spin-polarised): 76 s on 16 vCPUs (AMD EPYC)."]}}